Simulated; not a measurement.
{"material": "amorphous Y₀.₈Ta₀.₂O₁.₇ on SiGe₃", "family": "amorphous insulators on silicon, germanium and other cubic channels", "design": {"channel": "SiGe3", "host": "Y", "guest": "Ta", "share": 0.2, "nitrogen": 0}, "what": "one cell of amorphous Y₀.₈Ta₀.₂O₁.₇", "formula": "Ta7Y29O61", "method": "Quenched from the melt with the learned potential PET-MAD, which also gave the vibrations, and relaxed with its cell in r²SCAN (our DFT code). The gap with vibrations is from one snapshot, so its difference from the gap at rest is noisy. A gap is at Γ. It passes over one filled level for every 20 anions, and up to as many empty ones that are spread over fewer than ten atoms. The optical permittivity is from r²SCAN in VASP.", "check_against_measurements": {"summary": "This method failed its check, against internal photoemission from one group on 12 channels and photoemission from seven groups on silicon. Between channels, a change in the insulator's conduction edge over the channel's valence edge was 0.68 eV off (root mean square), where 0.5 was allowed and predicting no change gives 0.70. A change of insulator was 0.69 eV off for electrons, against 0.64, and 0.87 for holes, against 0.92. Without silica, both were about twice as far off as predicting no change. Against internal photoemission, the conduction edges of insulators other than silica lay 0.5 eV too low on silicon, on average, and 0.5 eV too high on germanium. Barriers for holes were 0.7 eV too high on average, and Al₂O₃'s and HfO₂'s on silicon 0.9 to 2.3 eV too high. Nine of the alloy channels weren't compared, SiGe among them. The channel's gap, which the barrier for electrons subtracts, is unchecked, as are the density, the permittivity and the bonds.", "properties": {}}, "caveats": ["By our own rule, a cell is partly crystallised if its cations' strongest Bragg peak is over half a perfect crystal's. Glassy ones have 0.15 to 0.4 of it, and some lie between.", "The hybrid's gaps of these glasses can miss those of real films by about 2 eV either way. Silica's is 9.9 eV against a measured 8.9 (Afanas'ev and Stesmans, 2000)."], "quench_ps": 13.8, "partly_crystallised": false, "density_g_cm3": 5.8, "optical_permittivity_zz": 3.942, "gap_ev": {"r2scan": 4.305, "hse06": 5.307, "dielectric_dependent_pbe0": 6.099, "dielectric_dependent_pbe0_with_vibrations": 5.895}, "cations": {"Ta": {"anions_around": 5.857, "median_bond_angstrom": 1.977}, "Y": {"anions_around": 6.724, "median_bond_angstrom": 2.297}}, "largest_force_left_ev_angstrom": 0.031, "structure_from_learned_potential": {"lattice_angstrom": [[11.189, 0.0, 0.0], [0.0, 11.189, 0.0], [0.0, 0.0, 11.189]], "sites_fractional": [["O", 0.3401, 0.3356, 0.4762], ["Y", 0.1221, 0.3881, 0.0694], ["O", 0.7963, 0.6509, 0.0205], ["O", 0.7133, 0.5899, 0.2579], ["Y", 0.8473, 0.4933, 0.161], ["Y", 0.0065, 0.0226, 0.7065], ["O", 0.0844, 0.4314, 0.5242], ["Y", 0.9525, 0.2035, 0.2844], ["O", 0.4855, 0.4764, 0.0612], ["O", 0.7625, 0.3801, 0.0294], ["Y", 0.9084, 0.7009, 0.6175], ["O", 0.5128, 0.1058, 0.7086], ["O", 0.647, 0.1898, 0.9066], ["O", 0.3645, 0.905, 0.7485], ["O", 0.2484, 0.5165, 0.2086], ["Y", 0.301, 0.8069, 0.1267], ["Y", 0.709, 0.0277, 0.1819], ["Y", 0.4276, 0.4711, 0.5836], ["O", 0.2362, 0.8081, 0.3383], ["Y", 0.7337, 0.9632, 0.5153], ["O", 0.3621, 0.9837, 0.2331], ["O", 0.1377, 0.9323, 0.5468], ["Y", 0.205, 0.8232, 0.8461], ["Ta", 0.1989, 0.7819, 0.5057], ["O", 0.2403, 0.5935, 0.4995], ["O", 0.6327, 0.8802, 0.2864], ["O", 0.5031, 0.4168, 0.7594], ["O", 0.8063, 0.0883, 0.3615], ["O", 0.2577, 0.3864, 0.9417], ["Y", 0.8434, 0.5246, 0.8679], ["Y", 0.847, 0.2221, 0.9302], ["O", 0.8355, 0.5372, 0.5398], ["Ta", 0.3537, 0.102, 0.0962], ["O", 0.5502, 0.9186, 0.56], ["O", 0.0398, 0.7055, 0.4479], ["O", 0.5521, 0.6179, 0.5476], ["O", 0.3703, 0.1628, 0.9391], ["O", 0.1101, 0.1777, 0.3849], ["O", 0.8893, 0.041, 0.8668], ["Y", 0.7903, 0.8524, 0.8531], ["Y", 0.1038, 0.5318, 0.3535], ["Y", 0.9103, 0.3654, 0.6059], ["Ta", 0.3948, 0.0218, 0.629], ["O", 0.9944, 0.5192, 0.0072], ["O", 0.5381, 0.0976, 0.1032], ["O", 0.8787, 0.1232, 0.115], ["Y", 0.6777, 0.528, 0.4359], ["O", 0.6058, 0.8621, 0.7965], ["Y", 0.0363, 0.0241, 0.0146], ["Y", 0.1859, 0.2504, 0.5438], ["O", 0.3607, 0.8158, 0.5371], ["O", 0.2388, 0.3958, 0.7012], ["O", 0.7518, 0.1649, 0.5864], ["O", 0.6477, 0.2743, 0.2629], ["O", 0.8147, 0.7902, 0.4419], ["O", 0.0339, 0.2131, 0.6727], ["O", 0.3684, 0.9408, 0.006], ["Y", 0.3756, 0.5147, 0.8839], ["Ta", 0.1628, 0.5383, 0.6515], ["O", 0.3507, 0.0611, 0.4603], ["O", 0.0073, 0.5256, 0.7248], ["O", 0.8551, 0.8307, 0.1766], ["Ta", 0.4164, 0.5326, 0.2031], ["O", 0.1214, 0.8571, 0.0866], ["O", 0.8456, 0.3238, 0.4108], ["O", 0.9835, 0.6429, 0.2381], ["O", 0.7897, 0.6739, 0.7653], ["Ta", 0.7068, 0.2218, 0.4269], ["Y", 0.6693, 0.7452, 0.1437], ["O", 0.2775, 0.1333, 0.6735], ["O", 0.5808, 0.1001, 0.408], ["O", 0.1306, 0.721, 0.6694], ["O", 0.458, 0.6952, 0.2044], ["O", 0.0487, 0.24, 0.9611], ["Y", 0.5812, 0.2923, 0.0697], ["O", 0.3322, 0.6084, 0.7152], ["Y", 0.4492, 0.2427, 0.357], ["O", 0.8046, 0.3517, 0.7731], ["Y", 0.4676, 0.9019, 0.3781], ["O", 0.0067, 0.9397, 0.3286], ["O", 0.6787, 0.909, 0.0223], ["O", 0.3848, 0.2574, 0.1755], ["O", 0.8576, 0.9002, 0.6553], ["Y", 0.9889, 0.7162, 0.0471], ["Y", 0.5009, 0.7589, 0.6736], ["Y", 0.2076, 0.2239, 0.8373], ["Y", 0.1883, 0.0114, 0.3326], ["O", 0.143, 0.0183, 0.8498], ["Ta", 0.9328, 0.7937, 0.3244], ["O", 0.6027, 0.3431, 0.5115], ["O", 0.9982, 0.8115, 0.8797], ["O", 0.4848, 0.4634, 0.3327], ["O", 0.1832, 0.1073, 0.1367], ["Y", 0.5331, 0.0086, 0.9046], ["O", 0.0093, 0.3897, 0.2349], ["Y", 0.6248, 0.2689, 0.7241], ["O", 0.2892, 0.687, 0.9656]]}, "structure_after_r2scan": {"lattice_angstrom": [[11.331, -0.295, -0.003], [-0.295, 10.569, -0.089], [-0.003, -0.089, 11.535]], "sites_fractional": [["O", 0.3215, 0.349, 0.4692], ["Y", 0.1212, 0.3776, 0.0756], ["O", 0.7993, 0.6722, 0.0061], ["O", 0.7342, 0.5912, 0.2596], ["Y", 0.847, 0.4524, 0.1872], ["Y", 0.0153, 0.0069, 0.7134], ["O", 0.0823, 0.4254, 0.528], ["Y", 0.9514, 0.1776, 0.2942], ["O", 0.5049, 0.4868, 0.0425], ["O", 0.7736, 0.3836, 0.0216], ["Y", 0.8985, 0.6863, 0.6199], ["O", 0.5206, 0.1142, 0.7039], ["O", 0.6496, 0.1878, 0.8992], ["O", 0.379, 0.9164, 0.763], ["O", 0.2441, 0.5138, 0.2081], ["Y", 0.3048, 0.7936, 0.1285], ["Y", 0.6964, 0.0236, 0.1862], ["Y", 0.4175, 0.4703, 0.5904], ["O", 0.2454, 0.8104, 0.3507], ["Y", 0.7416, 0.9657, 0.5319], ["O", 0.3599, 0.0032, 0.2322], ["O", 0.1342, 0.9555, 0.5467], ["Y", 0.217, 0.8193, 0.8455], ["Ta", 0.1878, 0.7965, 0.5105], ["O", 0.2362, 0.6047, 0.5091], ["O", 0.6081, 0.8643, 0.2725], ["O", 0.5032, 0.423, 0.7541], ["O", 0.7919, 0.0739, 0.3683], ["O", 0.2631, 0.3961, 0.9553], ["Y", 0.8613, 0.5195, 0.881], ["Y", 0.849, 0.2098, 0.93], ["O", 0.8084, 0.5177, 0.549], ["Ta", 0.3609, 0.1111, 0.088], ["O", 0.5545, 0.9282, 0.5522], ["O", 0.0318, 0.7071, 0.4575], ["O", 0.534, 0.6271, 0.5414], ["O", 0.3877, 0.1783, 0.9381], ["O", 0.1241, 0.1702, 0.3655], ["O", 0.8947, 0.0249, 0.8699], ["Y", 0.7855, 0.8354, 0.8698], ["Y", 0.1111, 0.524, 0.3576], ["Y", 0.9058, 0.3494, 0.6038], ["Ta", 0.3947, 0.03, 0.6299], ["O", 0.9948, 0.5168, 0.0286], ["O", 0.5382, 0.1064, 0.1001], ["O", 0.8862, 0.116, 0.1173], ["Y", 0.667, 0.5549, 0.4327], ["O", 0.6126, 0.8571, 0.794], ["Y", 0.0435, 0.0215, 0.0071], ["Y", 0.1818, 0.224, 0.5364], ["O", 0.3486, 0.8471, 0.5548], ["O", 0.2363, 0.3971, 0.7054], ["O", 0.7423, 0.184, 0.5739], ["O", 0.6964, 0.2897, 0.2417], ["O", 0.7913, 0.7674, 0.4518], ["O", 0.0255, 0.1952, 0.6528], ["O", 0.3574, 0.944, 0.0082], ["Y", 0.3845, 0.5237, 0.8839], ["Ta", 0.1595, 0.5391, 0.6517], ["O", 0.3617, 0.0823, 0.4696], ["O", 0.0064, 0.5243, 0.7216], ["O", 0.8425, 0.827, 0.1919], ["Ta", 0.41, 0.4982, 0.1843], ["O", 0.1232, 0.8713, 0.1313], ["O", 0.8578, 0.3185, 0.4058], ["O", 0.98, 0.6328, 0.2542], ["O", 0.7968, 0.6591, 0.7712], ["Ta", 0.703, 0.2308, 0.4095], ["Y", 0.6587, 0.7249, 0.1362], ["O", 0.2825, 0.1415, 0.6789], ["O", 0.5737, 0.1103, 0.3625], ["O", 0.1312, 0.7347, 0.673], ["O", 0.4505, 0.6757, 0.1794], ["O", 0.0481, 0.2386, 0.9454], ["Y", 0.594, 0.3023, 0.0556], ["O", 0.3322, 0.6227, 0.7214], ["Y", 0.4341, 0.2519, 0.3581], ["O", 0.8174, 0.341, 0.7782], ["Y", 0.462, 0.9151, 0.3793], ["O", 0.9901, 0.9319, 0.3461], ["O", 0.6655, 0.9022, 0.0239], ["O", 0.3993, 0.2934, 0.1693], ["O", 0.8614, 0.8915, 0.6569], ["Y", 0.9824, 0.7183, 0.0716], ["Y", 0.4936, 0.7672, 0.6704], ["Y", 0.2201, 0.2294, 0.8417], ["Y", 0.1728, 0.9941, 0.2927], ["O", 0.1548, 0.0211, 0.8509], ["Ta", 0.9082, 0.7768, 0.3335], ["O", 0.5889, 0.344, 0.4819], ["O", 0.02, 0.8143, 0.9109], ["O", 0.4901, 0.4712, 0.3173], ["O", 0.1938, 0.1335, 0.1159], ["Y", 0.5316, 0.0052, 0.8993], ["O", 0.0176, 0.3727, 0.2396], ["Y", 0.6338, 0.2812, 0.7255], ["O", 0.2867, 0.6868, 0.9676]]}, "run_times": ["r²SCAN and HSE06 on the channel's crystal in our DFT code (8 atoms): 227 s on 16 vCPUs (AMD EPYC).", "melt, quench and vibrations of the glass with PET-MAD, 6 runs (97 atoms): 1,615 to 3,636 s each on 4 vCPUs (AMD EPYC).", "r²SCAN relaxation of the glass in our DFT code, 6 runs (97 atoms): 122 to 611 s each on 16 vCPUs (AMD EPYC, Intel Xeon).", "levels of the glass in our DFT code, once with HSE06 and twice with dielectric-dependent PBE0, 6 runs (97 atoms): 213 to 469 s each on 16 vCPUs (AMD EPYC, Intel Xeon).", "melt and quench of the insulator on the channel with PET-MAD, 10 runs (223 atoms): 535 to 1,712 s each on 16 vCPUs (AMD EPYC, Intel Xeon).", "r²SCAN relaxation of the stack in our DFT code, 10 runs (223 atoms): 202 to 506 s each on 16 vCPUs (AMD EPYC, Intel Xeon)."]}